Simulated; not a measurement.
{"formula": "LaRh", "space_group": "Cmcm", "property": "relaxed structure and ground state", "method": {"name": "PBEsol", "program": "dft", "in_general": "The crystal is relaxed with density functional theory in a plane-wave PAW code, using PBEsol, a GGA functional, with spin. DFT starts from a learned potential's guess (PET-MAD or PET-OMat) where that lies near the starting structure, and from the starting structure too where the guess goes far. A few collinear magnetic orders are tried wherever a moment survives, and the relaxation keeps the starting symmetry unless such an order lowers it. All this is at 0 K, for perfectly ordered crystals, without zero-point energy, spin–orbit coupling, a Hubbard U or long-range dispersion forces."}, "structure": {"cell": {"a": 3.929, "b": 11.211, "c": 4.107}, "sites": [["La", "4c", 0, 0.1388, 0.25], ["Rh", "4c", 0, 0.4111, 0.25]], "relaxed_in": "PBEsol", "starting_structure": "a calculated one from the Materials Project", "before_relaxation": {"space_group": "Cmcm", "cell": {"a": 3.965, "b": 11.485, "c": 4.148}, "sites": [["La", "4c", 0, 0.1386, 0.25], ["Rh", "4c", 0, 0.4116, 0.25]]}}, "values": {"volume_Å3_per_atom": 22.62, "density_g_per_cm3": 8.88, "formation_energy_eV_per_atom": -0.665, "band_gap_eV": 0.0, "magnetic_order": "none"}, "notes_on_the_results": {"notes": ["Relaxed LaRh: space group Cmcm, 4 atoms in the primitive cell, 22.62 Å³ per atom, 8.88 g/cm³", "Neighbours: La has 7 Rh (4 at 2.90, 1 at 3.05 and 2 at 3.22 Å) and 8 La (2 at 3.73, 4 at 3.78 and 2 at 3.93 Å). Rh has 2 Rh at 2.86 Å and 7 La (4 at 2.90, 1 at 3.05 and 2 at 3.22 Å).", "Formation energy: −0.665 eV per atom, from double hcp La (space group P6_3/mmc) and fcc Rh (space group Fm-3m).", "Magnetism: no moments. No lower state came from starting with parallel spins.", "Band gap (PBEsol): none, so it is a metal. The density of states at the Fermi level, averaged over about 0.1 eV, is 0.45 per eV per atom."]}, "run_times": {"this_calculation": ["PBEsol single point, 4 runs (4 atoms): from 4 s (120 k-points, spin-polarised) to 6 s (420 k-points, spin-polarised, light settings) on 4 vCPUs (AMD EPYC), summing to 19 s.", "PBEsol relaxation (4 atoms, 400 k-points, 7 steps): 8 s on 4 vCPUs (AMD EPYC).", "PBEsol relaxation (4 atoms, 2,304 k-points, 5 steps): 9 s on 16 vCPUs (AMD EPYC).", "PBEsol single point with band energies (4 atoms, 480 k-points, bands at 375 k-points): 8 s on 4 vCPUs (AMD EPYC).", "Together these used 4.7 vCPU-minutes."]}}